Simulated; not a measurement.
{"stack_from_the_bottom_up": "Mo2N(001) | Ru(0001)", "subject": "The electrical resistance and the adhesion of a clean, sharp join of two conductors, as at the floor of a via in a chip's wiring.", "series": ["Sharp joins with Mo2N(001) (what changes is the other conductor, and with it the match of the lattices)", "Sharp joins with Ru(0001) (what changes is the other conductor, and with it the match of the lattices)"], "method": {"structure": "Plane-wave PAW r²SCAN in our DFT code, at 0 K, with a smooth cutoff centred on 510 eV and no spin–orbit coupling. The slab has 175 atoms and 108 Å², with vacuum beyond it and a dipole correction. Its crystals share one plane lattice, at which each bulk was relaxed along the normal. Each lead's outer planes keep that bulk's spacing, and the upper ones move as one block. The rest was relaxed with 8 k-points in the plane and 0.2 eV of Gaussian smearing, without spin.", "search": "The learned potentials PET-MAD-XS and PET-MAD proposed forms, in 360 relaxations and short anneals. Those varied each crystal's translation and twin, and the number of each lead's atoms at its face (by whole formula units), which come from or go to its bulk. 2 of 2 independent searches ended within 0.01 J/m² of PET-MAD's lowest. r²SCAN relaxed 6 forms, and the lowest that kept both leads' crystals whole is given, whose start PET-MAD had put 0.01 J/m² over its own. The faces, their terminations and orientation, and the repeat were chosen, and not searched. The interfaces were kept sharp, so mixing and reaction weren't tried.", "resistance": "Landauer transmission at zero bias between two semi-infinite perfect crystals, from plane-wave PAW DFT in our DFT code, in r²SCAN, PBEsol and LAK (the meta-GGA of Lebeda, Aschebrock and Kümmel), all on one structure. The junction's potential comes from a slab of 367 atoms, with about 15 Å or more of each crystal, k-points that span 38 Å or more, a Gaussian smearing of 0.1 eV and no search for lower electronic states. Each crystal's potential comes from a bulk run of its own. The plane waves fade out smoothly around 510 eV in r²SCAN, 480 eV in PBEsol and 570 eV in LAK. The conductance per area, G, is averaged over the electrons' energies at 300 K, with the atoms at rest, and is summed over 52 inequivalent k-points in r²SCAN, on a fixed mesh of 10×10. With G₁ and G₂ the perfect crystals' ballistic conductances, the specific resistance is 1/G − (1/G₁ + 1/G₂)/2, a formula that takes the arriving electrons' directions to be randomised. 1 fΩ m² is 10⁻¹⁵ Ω m².", "adhesion": "The work of adhesion parts two materials. A bare lead is left with a perfect, pure face, for which any atoms come from or go to its bulk. Each half keeps the stack's plane lattice, and was shaken and relaxed by r²SCAN, with no search for reconstructions. The energies are single points with 16 k-points and 0.15 eV of smearing, extrapolated to none, each with a search for lower electronic states, which tries other magnetic orders in r²SCAN only. PBEsol and RPBE use r²SCAN's structures, scaled evenly to their own mean volume of the two leads."}, "checks_and_errors": {"resistance": "This method missed its lab check. On sharp joins of 27 pairs of elemental metals, the main method differed from the resistances measured in cold, mostly sputtered multilayers by a factor of 1.8 on average, with 16 too high, and several off by over threefold. A magnet counted by a quarter of the sum of its two spins' resistances. Without the 4 pairs that mix most in those samples the mean factor was 1.6. Where two pairs' measurements differ by over 75%, it ordered them rightly 83% of the time. Through a layer of h-BN it was many orders of magnitude under the one measurement, whose transferred sheet may not have been in clean contact. We found no usable measurement for a conducting liner, a residue or a compound's join. As a second code, SIESTA with TBtrans repeated 88 of our smaller junctions in PBEsol, on the same structures and by the same formula. Of those, 53 had a liner or residue, and 81 were drawn at random. It gave no result on 2 more. It hadn't finished 2 more. Our DFT code's whole resistance differed from SIESTA's by a median 1.9%, and by at most 17%.", "adhesion": "Works of adhesion missed our lab check, on 12 similar pairs, nearly all with Cu. Clean cells at 0 K differed from the measurements, most of which were made hot, by 99% of their size on average (10 too high).", "our_tests_of_these_stacks": "In 12 stacks, longer leads with refined k-points moved the resistance by under 4%, but by 9% through graphene. In eight, denser k-points moved the work by under 1%. Relaxing 4 Å more of each lead moved the work by up to 3%, and the resistance by up to 4% in six joins and by 5, 9 and 21% through three crystalline films. In 12 joins drawn at random, a search of twice the effort from another seed found a form over 0.01 J/m² lower once, by 0.02 J/m². Another orientation can change both values far more. ", "limits": "A real join is often rough, mixed or contaminated. A small repeat has no widely spaced misfit dislocations, and fixes the crystals' orientation and strain."}, "layers_in_r²SCAN": {"lower Mo2N": {"crystal": "fcc metal with ordered N in half of its octahedral holes", "surface_cells": 6, "principal_strains_in_the_plane_percent": [1.3, -1.7], "strain_along_the_normal_percent": 1.1}, "upper Ru": {"crystal": "hcp", "surface_cells": 17, "principal_strains_in_the_plane_percent": [1.8, -1.3], "strain_along_the_normal_percent": -0.1, "least_angle_between_its_closest_rows_of_metal_atoms_and_those_of_the_crystal_below_deg": 4}, "atoms_added_to_the_lower_and_the_upper_lead's_perfect_face": [0, 0]}, "resistance": {"by_method": {"r²SCAN": {"specific_resistance_fOhm_m2": 2.07, "conductance_per_fOhm_m2": 0.3213, "perfect_crystal's_ballistic_conductance_per_fOhm_m2": {"lower Mo2N": 0.667, "upper Ru": 1.69}, "percent_of_channels_reflected": {"lower Mo2N": 51.8, "upper Ru": 81.0}, "percent_that_must_reflect_for_want_of_a_channel_at_the_same_wavevector_of_this_cell": {"lower Mo2N": 0.0, "upper Ru": 61.0}, "change_in_the_resistance_on_every_other_k_point_percent": 1.2}, "PBEsol": {"specific_resistance_fOhm_m2": 1.95, "conductance_per_fOhm_m2": 0.336, "perfect_crystal's_ballistic_conductance_per_fOhm_m2": {"lower Mo2N": 0.69, "upper Ru": 1.68}, "percent_of_channels_reflected": {"lower Mo2N": 51.3, "upper Ru": 80.0}, "percent_that_must_reflect_for_want_of_a_channel_at_the_same_wavevector_of_this_cell": {"lower Mo2N": 0.0, "upper Ru": 59.0}, "change_in_the_resistance_on_every_other_k_point_percent": 2.3}, "LAK": {"specific_resistance_fOhm_m2": 2.13, "conductance_per_fOhm_m2": 0.3142, "perfect_crystal's_ballistic_conductance_per_fOhm_m2": {"lower Mo2N": 0.658, "upper Ru": 1.7}, "percent_of_channels_reflected": {"lower Mo2N": 52.3, "upper Ru": 81.5}, "percent_that_must_reflect_for_want_of_a_channel_at_the_same_wavevector_of_this_cell": {"lower Mo2N": 0.0, "upper Ru": 61.0}, "change_in_the_resistance_on_every_other_k_point_percent": 0.5}}, "range_across_methods_as_percent_of_their_mean": 8.5, "what_it_adds_to_a_via_of_10_by_10_nm_in_r²SCAN_ohm": 20.7, "specific_resistance_if_the_join_scattered_every_electron_at_random_from_r²SCAN's_leads_fOhm_m2": 1.05}, "adhesion": {"lower Mo2N | upper Ru": {"work_of_adhesion_J_m2": {"r²SCAN": 3.58, "PBEsol": 3.83, "RPBE": 2.87}, "work_functions_of_the_parted_faces_in_r²SCAN_eV": {"lower half": 3.69, "upper half": 4.96}}}, "other_low_forms": [{"r²SCAN_energy_over_the_given_form_J_m2": 0.025, "r²SCAN_specific_resistance_fOhm_m2": 2.15, "doubts": ["Some of these results are doubtful; see the notes after them."], "notes_on_the_results": {"doubts": ["In r²SCAN: a crystal's potential in the slab strays from its bulk's by over 0.15 eV somewhere, so the slab may be too short."]}}], "with_copper_for_comparison": {"Mo2N(001) | Cu(111)": {"specific_resistance_fOhm_m2": {"r²SCAN": 2.58, "PBEsol": 2.46, "LAK": 2.62}, "work_of_adhesion_J_m2": {"r²SCAN": 2.41, "PBEsol": 2.63, "RPBE": 1.76}}, "Cu(111) | Ru(0001)": {"specific_resistance_fOhm_m2": {"r²SCAN": 1.05, "PBEsol": 1.06, "LAK": 1.04}, "work_of_adhesion_J_m2": {"r²SCAN": 3.33, "PBEsol": 3.56, "RPBE": 2.57}}}, "bonds_and_charges_in_r²SCAN": {"lower Mo2N | upper Ru": {"spacing_of_the_two_first_layers_A": 2.27, "their_ranges_of_heights_A": [0.42, 0.31], "pairs_of_the_two_materials": {"N-Ru": {"shortest_A": 2.12, "within_2.59_A": {"per_nm2": 3.7, "mean_A": 2.22}}, "Mo-Ru": {"shortest_A": 2.44, "within_3.48_A": {"per_nm2": 38.8, "mean_A": 2.88}}}, "atoms_at_the_interface": {"lower Mo2N": {"Mo": {"atoms": 12, "mean_bader_charge_e": 0.9}, "N": {"atoms": 6, "mean_bader_charge_e": -1.49}}, "upper Ru": {"Ru": {"atoms": 17, "mean_bader_charge_e": -0.11}}}}, "the leads' deeper relaxed planes": {"lower Mo2N": {"Mo": {"atoms": 24, "mean_bader_charge_e": 0.78}, "N": {"atoms": 12, "mean_bader_charge_e": -1.57}}, "upper Ru": {"Ru": {"atoms": 34, "mean_bader_charge_e": 0.01}}}, "net_bader_charge_e_per_nm2": {"lower Mo2N": 1.5, "upper Ru": -1.5}}, "notes": ["In r²SCAN and LAK: a crystal's potential in the slab strays from its bulk's by over 0.15 eV somewhere, so the slab may be too short."], "structure": {"about": "The relaxed slab. Its first 36 atoms and its next 34 are perfect crystal, which the lower and the upper lead continue.", "cell_A": [[9.6321, 0.0, 0.0], [3.9654, 11.2294, 0.0], [0.0, 0.0, 33.0]], "atoms_A": [["Mo", 0.991, 2.807, 8.605], ["Mo", 4.863, 4.679, 8.605], ["Mo", 8.735, 6.55, 8.605], ["Mo", 2.974, 8.422, 8.605], ["Mo", 6.846, 10.294, 8.605], ["Mo", 6.752, 0.936, 8.605], ["N", 2.927, 3.743, 8.649], ["N", 6.799, 5.615, 8.649], ["N", 10.67, 7.486, 8.649], ["N", 4.91, 9.358, 8.649], ["N", 4.816, 0.0, 8.649], ["N", 8.688, 1.872, 8.649], ["Mo", 1.983, 5.615, 8.419], ["Mo", 5.854, 7.486, 8.419], ["Mo", 9.726, 9.358, 8.419], ["Mo", 0.0, 0.0, 8.419], ["Mo", 3.872, 1.872, 8.419], ["Mo", 7.743, 3.743, 8.419], ["Mo", 9.679, 4.679, 6.73], ["Mo", 3.918, 6.55, 6.73], ["Mo", 7.79, 8.422, 6.73], ["Mo", 11.662, 10.294, 6.73], ["Mo", 1.936, 0.936, 6.73], ["Mo", 5.807, 2.807, 6.73], ["N", 8.735, 6.55, 6.5], ["N", 2.974, 8.422, 6.5], ["N", 6.846, 10.294, 6.5], ["N", 6.752, 0.936, 6.5], ["N", 0.991, 2.807, 6.5], ["N", 4.863, 4.679, 6.5], ["Mo", 10.67, 7.486, 6.543], ["Mo", 4.91, 9.358, 6.543], ["Mo", 4.816, 0.0, 6.543], ["Mo", 8.688, 1.872, 6.543], ["Mo", 2.927, 3.743, 6.543], ["Mo", 6.799, 5.615, 6.543], ["Ru", 7.933, 6.937, 23.238], ["Ru", 10.533, 6.277, 23.238], ["Ru", 3.501, 5.616, 23.238], ["Ru", 6.1, 4.956, 23.238], ["Ru", 8.7, 4.295, 23.238], ["Ru", 1.668, 3.634, 23.238], ["Ru", 4.267, 2.974, 23.238], ["Ru", 6.867, 2.313, 23.238], ["Ru", 9.467, 1.653, 23.238], ["Ru", 2.434, 0.992, 23.238], ["Ru", 5.034, 0.332, 23.238], ["Ru", 11.599, 10.9, 23.238], ["Ru", 4.567, 10.24, 23.238], ["Ru", 7.167, 9.579, 23.238], ["Ru", 9.766, 8.919, 23.238], ["Ru", 12.366, 8.258, 23.238], ["Ru", 5.334, 7.598, 23.238], ["Ru", 9.421, 7.383, 25.366], ["Ru", 2.388, 6.722, 25.366], ["Ru", 4.988, 6.062, 25.366], ["Ru", 7.588, 5.401, 25.366], ["Ru", 10.187, 4.741, 25.366], ["Ru", 3.155, 4.08, 25.366], ["Ru", 5.755, 3.42, 25.366], ["Ru", 8.354, 2.759, 25.366], ["Ru", 1.322, 2.099, 25.366], ["Ru", 3.922, 1.438, 25.366], ["Ru", 6.521, 0.777, 25.366], ["Ru", 9.121, 0.117, 25.366], ["Ru", 6.054, 10.686, 25.366], ["Ru", 8.654, 10.025, 25.366], ["Ru", 11.253, 9.365, 25.366], ["Ru", 4.221, 8.704, 25.366], ["Ru", 6.821, 8.044, 25.366], ["Mo", 11.741, 10.358, 14.642], ["Mo", 2.129, 0.99, 14.611], ["Mo", 5.92, 2.823, 14.622], ["Mo", 9.516, 4.689, 14.599], ["Mo", 3.897, 6.582, 14.736], ["Mo", 7.907, 8.446, 14.577], ["N", 6.734, 0.93, 14.588], ["N", 0.987, 2.804, 14.61], ["N", 4.809, 4.673, 14.359], ["N", 8.736, 6.574, 14.739], ["N", 2.995, 8.444, 14.323], ["N", 6.803, 10.278, 14.617], ["Mo", 8.774, 1.825, 14.614], ["Mo", 2.968, 3.716, 14.526], ["Mo", 6.651, 5.609, 14.638], ["Mo", 10.798, 7.556, 14.553], ["Mo", 4.859, 9.369, 14.548], ["Mo", 8.784, 11.21, 14.62], ["Mo", 0.04, 0.005, 12.684], ["Mo", 3.918, 1.869, 12.69], ["Mo", 7.752, 3.738, 12.716], ["Mo", 11.601, 5.619, 12.743], ["Mo", 5.864, 7.505, 12.748], ["Mo", 9.748, 9.358, 12.706], ["N", 1.95, 0.942, 12.51], ["N", 5.816, 2.814, 12.475], ["N", 9.684, 4.691, 12.451], ["N", 3.925, 6.551, 12.543], ["N", 7.798, 8.414, 12.455], ["N", 11.675, 10.294, 12.507], ["Mo", 10.595, 2.809, 12.495], ["Mo", 4.844, 4.679, 12.342], ["Mo", 8.755, 6.555, 12.605], ["Mo", 2.987, 8.419, 12.316], ["Mo", 6.816, 10.269, 12.493], ["Mo", 6.736, 0.927, 12.456], ["Mo", 8.702, 1.884, 10.77], ["Mo", 2.925, 3.738, 10.767], ["Mo", 6.802, 5.612, 10.765], ["Mo", 10.676, 7.491, 10.762], ["Mo", 4.938, 9.368, 10.758], ["Mo", 4.828, -0.003, 10.768], ["N", 7.753, 3.749, 10.572], ["N", 1.973, 5.61, 10.576], ["N", 5.867, 7.489, 10.577], ["N", 9.715, 9.349, 10.563], ["N", -0.004, 0.005, 10.551], ["N", 3.871, 1.864, 10.558], ["Mo", 9.689, 4.667, 10.385], ["Mo", 3.922, 6.544, 10.434], ["Mo", 7.785, 8.43, 10.392], ["Mo", 11.657, 10.305, 10.43], ["Mo", 1.935, 0.942, 10.438], ["Mo", 5.814, 2.808, 10.407], ["Ru", 9.369, 7.4, 16.74], ["Ru", 2.384, 6.762, 16.899], ["Ru", 5.016, 6.072, 16.955], ["Ru", 7.615, 5.388, 16.967], ["Ru", 10.229, 4.755, 17.001], ["Ru", 3.179, 4.132, 16.931], ["Ru", 5.735, 3.5, 16.954], ["Ru", 8.304, 2.861, 16.857], ["Ru", 1.256, 2.197, 16.747], ["Ru", 3.888, 1.507, 16.723], ["Ru", 6.523, 0.759, 16.693], ["Ru", 9.161, 0.018, 16.752], ["Ru", 6.085, 10.6, 16.748], ["Ru", 8.658, 9.919, 16.863], ["Ru", 11.26, 9.24, 16.886], ["Ru", 4.235, 8.621, 16.918], ["Ru", 6.808, 8.017, 16.918], ["Ru", 7.927, 6.95, 19.025], ["Ru", 10.523, 6.287, 19.051], ["Ru", 3.499, 5.618, 19.058], ["Ru", 6.129, 4.964, 19.073], ["Ru", 8.726, 4.283, 19.052], ["Ru", 1.69, 3.611, 19.021], ["Ru", 4.262, 2.956, 18.988], ["Ru", 6.864, 2.292, 18.942], ["Ru", 9.459, 1.638, 18.899], ["Ru", 2.434, 0.997, 18.891], ["Ru", 5.026, 0.337, 18.901], ["Ru", 11.612, 10.905, 18.893], ["Ru", 4.577, 10.255, 18.931], ["Ru", 7.17, 9.583, 18.969], ["Ru", 9.755, 8.913, 18.982], ["Ru", 12.356, 8.256, 19.022], ["Ru", 5.322, 7.595, 19.051], ["Ru", 9.421, 7.395, 21.115], ["Ru", 2.387, 6.727, 21.126], ["Ru", 4.992, 6.058, 21.135], ["Ru", 7.6, 5.401, 21.139], ["Ru", 10.199, 4.734, 21.132], ["Ru", 3.162, 4.066, 21.124], ["Ru", 5.757, 3.397, 21.115], ["Ru", 8.358, 2.732, 21.103], ["Ru", 1.317, 2.074, 21.092], ["Ru", 3.921, 1.423, 21.097], ["Ru", 6.518, 0.763, 21.081], ["Ru", 9.115, 0.117, 21.094], ["Ru", 6.051, 10.699, 21.093], ["Ru", 8.651, 10.038, 21.11], ["Ru", 11.249, 9.387, 21.111], ["Ru", 4.217, 8.725, 21.124], ["Ru", 6.822, 8.06, 21.125]]}, "run_times": ["r²SCAN relaxation of a bulk crystal, in our DFT code, 2 runs (2 to 6 atoms): 8 to 15 s each on 8 vCPUs (AMD EPYC).", "r²SCAN relaxation of the bulk crystals on their common plane lattice, in our DFT code (6 atoms): 92 s on 16 vCPUs (Intel Xeon 6975P-C).", "search for the stack's forms with the learned potentials PET-MAD-XS and PET-MAD, 2 runs (175 atoms): 859 to 1,321 s each on 16 vCPUs (AMD EPYC, Intel Xeon).", "r²SCAN relaxation of the stack, in our DFT code, 2 runs (175 atoms): 1,135 to 1,254 s each on 32 vCPUs (Intel Xeon).", "r²SCAN relaxation of the stack, in our DFT code, 4 runs (174 to 175 atoms): 47 to 84 s each on one H100.", "r²SCAN single point of a strained bulk crystal, in our DFT code (2 atoms): 61 s on 16 vCPUs (Intel Xeon 6975P-C).", "r²SCAN single point, in our DFT code, in which at least one calculation stopped for want of memory, 2 runs: 1,382 to 1,475 s each on 32 vCPUs (AMD EPYC 9755, Intel Xeon).", "r²SCAN single point, in our DFT code, 3 runs (90 to 175 atoms): 56 to 181 s each on one H100.", "r²SCAN relaxation of one of the parted halves, in our DFT code, 2 runs (85 to 90 atoms): 332 to 397 s each on 16 vCPUs (AMD EPYC 9755).", "r²SCAN single point, in our DFT code, in which at least one calculation stopped for want of memory: 908 s on 16 vCPUs (Intel Xeon 6975P-C).", "PBEsol relaxation of a bulk crystal, in our DFT code (6 atoms): 21 s on 16 vCPUs (AMD EPYC 9755).", "PBEsol relaxation of a bulk crystal, in our DFT code (2 atoms): 10 s on 8 vCPUs (AMD EPYC).", "PBEsol single point, in our DFT code, in which at least one calculation stopped for want of memory: 643 s on 16 vCPUs (AMD EPYC 9R45).", "PBEsol single point, in our DFT code, 2 runs (90 to 175 atoms): 32 to 76 s each on one H100.", "RPBE relaxation of a bulk crystal, in our DFT code (6 atoms): 13 s on 16 vCPUs (AMD EPYC).", "RPBE relaxation of a bulk crystal, in our DFT code (2 atoms): 10 s on 8 vCPUs (AMD EPYC).", "RPBE single point, in our DFT code, 2 runs (85 to 90 atoms): 702 to 875 s each on 16 vCPUs (AMD EPYC).", "r²SCAN single point, in our DFT code (85 atoms): 1,898 s on 16 vCPUs (AMD EPYC).", "PBEsol single point, in our DFT code (85 atoms): 807 s on 16 vCPUs (AMD EPYC).", "RPBE single point, in our DFT code (175 atoms): 81 s on one H100.", "r²SCAN transmission in our DFT code, 2 runs (367 atoms): 365 to 399 s each on one H100.", "PBEsol transmission in our DFT code (367 atoms): 346 s on one H100.", "LAK transmission in our DFT code (367 atoms): 433 s on one H100."]}